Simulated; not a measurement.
{"title": "Sn dissolved in ZrSi₂", "series": ["Guests in ZrSi₂, between the sites", "Guests in ZrSi₂, on the Si site", "Guests in ZrSi₂, on the Zr site", "Sn in silicides, between the sites", "Sn in silicides, on a metal's site", "Sn in silicides, on a non-metal's site"], "method": "Plane-wave PAW DFT in our DFT code, in a neutral periodic cell of the ideal crystal, of fixed size, at 0 K, with no zero-point energy or spin–orbit coupling. The learned potential PET-MAD-S 1.6 proposed starting structures, and gives none of the values. r²SCAN relaxed them with quicker settings: a 2×2×2 k-mesh, a smearing of 0.2 eV, coarser grids, larger cores for a host's late metals, and plane waves that fade out around 390 eV. r²SCAN's energies are single points at those structures, on a 5×5×5 mesh (interpolated from a coarser one) with that cutoff at 390 eV and a search for lower electronic and magnetic states, and are extrapolated from a smearing of 0.1 eV to none. PBEsol, RPBE and optB86b-vdW gave single points on the coarse mesh, with spin only where r²SCAN has moments and with those structures stretched to each one's own lattice, and take r²SCAN's correction for the mesh.", "definitions": "A solution energy is that of putting one guest atom in the crystal, and is positive where that costs energy. The guest comes from white (β) Sn. A removed host atom goes to a reservoir at either of two limits. Each is where the host meets that pure element (hexagonal close-packed Zr; diamond-cubic Si) or, if that comes first, where the other element's vacancies cost nothing. Each method has its own limits, which are named as in r²SCAN. These are outer bounds, which ignore antisites, the host's other compounds and any that the guest would form. A relaxation volume is by how much the defect would swell the crystal at a fixed shape (which the bulk modulus also assumes), from the cell's pressure. The strain energy is roughly what that swelling would take off the solution energy, and hasn't been taken off. A route's highest saddle includes the making of any vacancy, and so is its activation energy in equilibrium, along its easiest direction. Routes and sites that aren't listed aren't compared, and may be lower.", "known_errors": "These solution energies haven't been checked against measurements. Interstitials' barriers in compounds haven't been checked against measurements. In compounds, activation energies were on average 51% off the measured ones, and 9 of 10 were too high. That misses our mark for the values. In tests, a final mesh 1.6 times as dense moved 9 solution energies by 0.03 eV on average (0.9% of their size, and 0.06 eV at most). Cells of twice the size moved 15 solution energies by 0.05 eV on average (1.4% of their size, and 0.19 eV at most). VASP in our DFT code's place moved 9 solution energies by 0.01 eV on average (0.3% of their size, and 0.03 eV at most).", "host": {"name": "ZrSi₂", "structure": "ZrSi₂ type (C49)", "space_group": "Cmcm (63)", "r²SCAN lattice constants, Å": [3.688, 14.868, 3.666], "r²SCAN bulk modulus, GPa": 133, "supercell": "120 sites, at least 13.93 Å from their images", "formation energy, eV per atom": {"r²SCAN": -0.66, "PBEsol": -0.76, "RPBE": -0.63, "optB86b-vdW": -0.67}, "r²SCAN mean Bader charges, e": {"Zr": 1.44, "Si": -0.72}, "r²SCAN chemical potentials, in eV from the pure elements'": {"Zr-rich (where Si vacancies cost nothing)": {"Zr": -0.4, "Si": -0.79}, "Si-rich": {"Zr": -1.99, "Si": 0.0}}}, "sites": {"on the Zr site": {"solution energy, eV": {"against pure Zr": {"r²SCAN": 5.22, "PBEsol": 5.11, "RPBE": 4.8, "optB86b-vdW": 4.94}, "Zr-rich (where Si vacancies cost nothing)": {"r²SCAN": 4.82, "PBEsol": 5.11, "RPBE": 4.58, "optB86b-vdW": 4.94}, "Si-rich": {"r²SCAN": 3.23, "PBEsol": 2.83, "RPBE": 2.92, "optB86b-vdW": 2.93}}, "agreement": "r²SCAN, PBEsol, RPBE and optB86b-vdW put its value against pure Zr from 4.80 to 5.22 eV, a spread of 8% of r²SCAN's value.", "in r²SCAN": {"guest's nearest atoms' distances, Å": {"Si": [2.73, 2.73, 2.73, 2.74, 2.84, 2.84, 2.85, 2.85, 3.33, 3.33]}, "guest's Bader charge, e": 0.43, "guest's Bader volume, Å³": 18.6, "guest's moment, μB": 0.0, "relaxation volume, Å³": 11.8, "those distances in the perfect crystal, Å": {"Si": [2.72, 2.72, 2.72, 2.72, 2.82, 2.82, 2.82, 2.82, 2.98, 2.98]}, "guest's distance from the site, Å": 0.37, "largest move of a host atom, Å": 0.19, "strain energy of the fixed cell, eV": 0.03, "atoms around the guest (x y z from it, Å)": "Si 1.97 -1.89 -0.01; Si -1.98 -1.89 -0.01; Si 0.00 -1.91 1.96; Si 0.00 -1.90 -1.98; Si 1.81 1.25 1.80; Si -1.82 1.24 1.80; Si 1.80 1.24 -1.82; Si -1.81 1.24 -1.82; Si 1.84 2.77 -0.01; Si -1.85 2.77 -0.01"}}, "on the Si site": {"solution energy, eV": {"against pure Si": {"r²SCAN": 0.54, "PBEsol": 0.72, "RPBE": 0.69, "optB86b-vdW": 0.67}, "Zr-rich (where Si vacancies cost nothing)": {"r²SCAN": -0.25, "PBEsol": -0.42, "RPBE": -0.13, "optB86b-vdW": -0.34}, "Si-rich": {"r²SCAN": 0.54, "PBEsol": 0.72, "RPBE": 0.69, "optB86b-vdW": 0.67}}, "agreement": "r²SCAN, PBEsol, RPBE and optB86b-vdW put its value against pure Si from 0.54 to 0.72 eV, a spread of 33% of r²SCAN's value.", "in r²SCAN": {"guest's nearest atoms' distances, Å": {"Si": [2.71, 2.71, 2.71, 2.72, 3.46, 3.46, 3.48, 3.48], "Zr": [2.9, 2.9, 2.9, 2.9]}, "guest's Bader charge, e": -0.29, "guest's Bader volume, Å³": 21.0, "guest's moment, μB": 0.0, "relaxation volume, Å³": 9.0, "those distances in the perfect crystal, Å": {"Si": [2.6, 2.6, 2.6, 2.6], "Zr": [2.82, 2.82, 2.82, 2.82]}, "guest's distance from the site, Å": 0.0, "largest move of a host atom, Å": 0.12, "strain energy of the fixed cell, eV": 0.02, "atoms around the guest (x y z from it, Å)": "Si -1.93 -0.01 -1.91; Si -1.93 -0.01 1.91; Si 1.93 -0.01 -1.91; Si 1.93 -0.01 1.91; Zr 1.90 2.18 0.00; Zr -1.90 2.19 0.00; Zr 0.00 -2.20 -1.89; Zr 0.00 -2.20 1.89; Si 0.00 2.94 -1.82; Si 0.00 2.94 1.83; Si 1.84 -2.96 0.00; Si -1.83 -2.96 0.00", "each Wyckoff site's energy over the lowest, with the quicker settings, eV": [["4c", 0.74], ["4c", 0.0]]}}, "added, as an interstitial": {"solution energy, eV": {"r²SCAN": 3.83, "PBEsol": 3.81, "RPBE": 3.84, "optB86b-vdW": 3.92}, "agreement": "r²SCAN, PBEsol, RPBE and optB86b-vdW put it from 3.81 to 3.92 eV, a spread of 3% of r²SCAN's value.", "in r²SCAN": {"form": "The guest is on a site of Si, 0.03 Å from its centre. An atom of Si (4.2 Å from the guest) lies off the sites, 2.3 Å from an atom of Si.", "guest's nearest atoms' distances, Å": {"Si": [2.65, 2.71, 2.72, 2.73], "Zr": [2.88, 2.89, 2.91, 2.93]}, "guest's Bader charge, e": -0.3, "guest's Bader volume, Å³": 21.0, "guest's moment, μB": 0.0, "relaxation volume, Å³": 24.4, "atoms around the guest (x y z from it, Å)": "Si 2.08 0.10 -1.64; Si -1.92 -0.03 1.91; Si -1.96 0.00 -1.89; Si 1.95 -0.02 1.92; Zr -1.89 2.18 -0.01; Zr 0.03 -2.20 1.87; Zr 0.05 -2.19 -1.93; Zr 1.92 2.21 0.02; Si 0.01 2.93 1.82; Si 0.03 2.92 -1.84; Si -1.80 -2.95 -0.02", "strain energy of the fixed cell, eV": 0.12}}}, "compared": {"Zr-rich (where Si vacancies cost nothing)": {"lowest of these sites": {"r²SCAN": "Si site", "PBEsol": "Si site", "RPBE": "Si site", "optB86b-vdW": "Si site"}, "each route's highest saddle over the guest on its lowest site, or in a pair with a vacancy where that lies lower, eV": {"as an interstitial": {"r²SCAN": 6.13, "PBEsol": 6.23, "RPBE": 5.84, "optB86b-vdW": 6.27}, "by Si vacancies": {"r²SCAN": 1.08, "PBEsol": 0.94, "RPBE": 0.91, "optB86b-vdW": 0.88}}, "such a pair's depth under the lowest site, with its vacancy paid for and with no clusters, eV": {"on Si sites": {"r²SCAN": 0.04, "PBEsol": -0.01, "RPBE": 0.04, "optB86b-vdW": 0.02}}, "lowest of these routes": {"r²SCAN": "by Si vacancies", "PBEsol": "by Si vacancies", "RPBE": "by Si vacancies", "optB86b-vdW": "by Si vacancies"}}, "Si-rich": {"lowest of these sites": {"r²SCAN": "Si site", "PBEsol": "Si site", "RPBE": "Si site", "optB86b-vdW": "Si site"}, "each route's highest saddle over the guest on its lowest site, eV": {"as an interstitial": {"r²SCAN": 5.3, "PBEsol": 5.09, "RPBE": 4.97, "optB86b-vdW": 5.24}, "by Si vacancies": {"r²SCAN": 1.84, "PBEsol": 2.08, "RPBE": 1.7, "optB86b-vdW": 1.87}}, "lowest of these routes": {"r²SCAN": "by Si vacancies", "PBEsol": "by Si vacancies", "RPBE": "by Si vacancies", "optB86b-vdW": "by Si vacancies"}}}, "run_times": ["r²SCAN relaxation of the perfect supercell, in our DFT code (120 atoms): 83 s on 16 vCPUs (AMD EPYC).", "r²SCAN single points at the full cutoff, on the fine mesh with a search for lower electronic states, and on the coarse mesh, in our DFT code, 8 runs (120 to 121 atoms): 25 to 34 s each on one H100.", "single points in PBEsol, RPBE, optB86b-vdW, in our DFT code, 4 runs (120 to 121 atoms): 9 to 26 s each on one H100.", "relaxations of a reference crystal or molecule in each functional, in our DFT code, 8 runs (2 to 8 atoms): 5 to 55 s each on 8 vCPUs (AMD EPYC).", "a search for single sites' forms with the learned potential PET-MAD-S 1.6, which only proposes structures, 2 runs (120 atoms): 119 to 220 s each on 4 vCPUs (AMD EPYC).", "r²SCAN relaxations of one site, in our DFT code, 2 runs (120 atoms): 111 to 283 s each on 8 vCPUs (Intel Xeon 6975P-C, Intel Xeon Platinum 8488C).", "a search for forms and paths with the learned potential PET-MAD-S 1.6, which only proposes structures (121 atoms): 1,991 s on 8 vCPUs (AMD EPYC).", "a stretch of the search for the lowest path, which is many r²SCAN relaxations and elastic bands, in our DFT code (121 atoms): 285 s on one H100."]}